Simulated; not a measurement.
{"formula": "NbSe2Cl2", "space_group": "P-1", "property": "Seebeck coefficient against doping and temperature", "of": {"carriers": "electrons"}, "method": {"name": "Boltzmann equation at a constant relaxation time, on HSE06's bands with spin–orbit coupling, as our own script fitted them to its levels and r²SCAN's", "program": "The DFT code and BoltzTraP2 26.3.1", "known_error": "In our only tests with gaps over 1 eV in r²SCAN, on three oxides and TiCoSb, whose gaps reach 2.2 eV, it fell short of all 14 measured coefficients, typically by a third."}, "notes": ["BoltzTraP2 interpolated the bands from 573 k-points that symmetry leaves distinct, and misses further points near the edges by about 1 meV.", "Each mass is that of one parabolic band with as many electrons and the same conductivity or Seebeck coefficient.", "The values without an axis are for grains of all orientations side by side. In so low a symmetry the axes are the conductivity's principal ones, which are found anew at each doping and temperature.", "While one sign of carrier conducts, the coefficient depends on how the relaxation time changes with energy, and not on its length. The second set of values has scattering in proportion to the density of states, which in doped crystals missed measurements by more, nearly always falling short, and sometimes had the wrong sign.", "The highest power factor is sought among the dopings of 10¹⁷ to 10²¹ per cm³ that give the coefficient the carriers' own sign, and leave the Fermi level within 0.5 eV of the gap.", "Doping only moves the Fermi level in the static crystal's bands, which is crude at 10²¹ per cm³. Phonon drag and polarons are left out, and whether the crystal can be so doped or so heated isn't calculated.", "The remaining notes are on the crystal's structure and ground state.", "The gap in r²SCAN+rVV10 is typically 20 to 30% too narrow, by our tests."], "caution": "Some of these results are doubtful; see the notes after them.", "values": {"net_doping_per_cm3": [1e+18, 1e+19, 1e+20, 1e+21], "seebeck_coefficient_microvolt_per_K": {"300 K": [-662, -464, -269, -88], "600 K": [-725, -527, -328, -131], "900 K": [-751, -552, -354, -152]}, "seebeck_coefficient_with_scattering_by_density_of_states_microvolt_per_K": {"300 K": [-609, -412, -224, -79], "600 K": [-700, -502, -306, -119], "900 K": [-736, -537, -339, -142]}, "seebeck_coefficient_by_axis_microvolt_per_K": {"best conducting": {"300 K": [-664, -466, -270, -87], "600 K": [-725, -527, -329, -131], "900 K": [-751, -553, -354, -153]}, "second": {"300 K": [-672, -475, -282, -104], "600 K": [-738, -540, -342, -141], "900 K": [-758, -560, -361, -156]}, "third": {"300 K": [-629, -431, -236, -65], "600 K": [-695, -497, -299, -105], "900 K": [-727, -529, -330, -132]}}, "conductivity_over_relaxation_time_1e18_per_ohm_m_s": {"300 K": [0.019, 0.19, 1.9, 16], "600 K": [0.016, 0.16, 1.6, 14], "900 K": [0.014, 0.14, 1.3, 12]}, "conductivity_over_relaxation_time_by_axis_1e18_per_ohm_m_s": {"best conducting": {"300 K": [0.047, 0.47, 4.7, 41], "600 K": [0.04, 0.4, 4.0, 36], "900 K": [0.034, 0.34, 3.4, 30]}, "second": {"300 K": [0.0054, 0.054, 0.53, 5.3], "600 K": [0.005, 0.05, 0.5, 4.8], "900 K": [0.0045, 0.045, 0.45, 4.2]}, "third": {"300 K": [0.0043, 0.042, 0.4, 2.5], "600 K": [0.0028, 0.027, 0.27, 2.0], "900 K": [0.0021, 0.021, 0.2, 1.6]}}, "undoped_seebeck_coefficient_microvolt_per_K": {"900 K": -314}, "undoped_seebeck_coefficient_with_scattering_by_density_of_states_microvolt_per_K": {"900 K": -314}, "undoped_seebeck_coefficient_by_axis_microvolt_per_K": {"best conducting": {"900 K": -1070}, "second": {"900 K": 685}, "third": {"900 K": 507}}, "undoped_conductivity_over_relaxation_time_1e18_per_ohm_m_s": {"900 K": 0.00012}, "undoped_conductivity_over_relaxation_time_by_axis_1e18_per_ohm_m_s": {"best conducting": {"900 K": 0.0002}, "second": {"900 K": 0.00012}, "third": {"900 K": 3.9e-05}}, "undoped_carriers_of_each_sign_per_cm3": {"900 K": 5600000000000000.0}, "fermi_level_above_the_conduction_band_bottom_eV": {"300 K": [-0.14, -0.07, -0.01, 0.08], "600 K": [-0.32, -0.21, -0.08, 0.06], "900 K": [-0.53, -0.35, -0.17, 0.03]}, "conductivity_mass_in_electron_masses": {"300 K": [1.5, 1.5, 1.5, 1.7], "600 K": [1.8, 1.8, 1.8, 2.0], "900 K": [2.1, 2.1, 2.1, 2.3]}, "seebeck_mass_in_electron_masses": {"300 K": [3.7, 3.7, 3.7, 3.1], "600 K": [3.0, 3.0, 3.0, 2.5], "900 K": [2.4, 2.4, 2.4, 2.1]}, "highest_power_factor_over_relaxation_time_1e10_W_per_m_K2_s": {"300 K": 18, "600 K": 27, "900 K": 30}, "doping_at_that_power_factor_per_cm3": {"300 K": 4e+20, "600 K": 5e+20, "900 K": 7e+20}, "seebeck_coefficient_at_that_power_factor_microvolt_per_K": {"300 K": -167, "600 K": -184, "900 K": -190}, "gap_of_these_bands_eV": 1.87}, "structure": {"cell": {"a": 6.346, "b": 6.54, "c": 7.294, "alpha": 66.94, "beta": 68.6, "gamma": 60.99}, "sites": [["Nb", "2i", 0.128, 0.2427, -0.0001], ["Se", "2i", 0.0837, 0.6048, 0.6672], ["Se", "2i", 0.2684, 0.4539, 0.1455], ["Cl", "2i", 0.1594, 0.9871, 0.7836], ["Cl", "2i", 0.4229, 0.8534, 0.2175]], "relaxed_in": "r²SCAN+rVV10", "starting_structure": "a measured one from the Crystallography Open Database"}, "ground_state": {"method": "r²SCAN+rVV10", "program": "dft", "energy_above_hull_meV_per_atom": 0, "magnetic_order": "none"}, "notes_on_the_results": {"notes": ["The bands are r²SCAN's, corrected by a fit to HSE06's own levels at 44 k-points. Near the edges the fit misses a point that is left out of it by about 2 meV, on average.", "The bands have a gap of 1.87 eV, against a gap of 1.18 eV in r²SCAN with spin–orbit coupling.", "Within 0.3 eV of their bottom, the conduction bands have minima at a point near k = (0.08, 0.54, 0.28) (2 valleys) and at Γ (one valley, 0.04 eV higher). Here k is in the reciprocal axes of the conventional cell. Valleys with a barrier of under 15 meV between them count as one.", "The undoped values hang on the gap, and the coefficient above all on the assumption that electrons and holes have the same relaxation time. At 900 K they hold only for a perfect crystal, since a real one's defects can outnumber so few carriers. At 900 K the coefficient can be tens of μV/K off, since the sums count no state over 18 kT from the Fermi level. At 300 and 600 K the gap is too wide for the sums to give them."]}, "run_times": {"this_property": ["r²SCAN single point, 2 runs (10 atoms): 7 s (48 k-points) and 22 s (180 k-points) on 4 vCPUs.", "r²SCAN single point with band energies, 3 runs (10 atoms, 48 k-points): from 19 s (bands at 30 k-points) to 38 s (bands at 190 k-points) on 4 vCPUs (Intel Xeon), summing to 80 s.", "r²SCAN+SOC single point with band energies, 8 runs (10 atoms, 48 k-points): from 19 s (bands at 14 k-points) to 45 s (bands at 100 k-points) on 16 vCPUs, summing to 3.7 min.", "Gaussian-process model of a hybrid's correction to the bands, 3 runs: 2 to 3 s each on 4 vCPUs (AMD EPYC), summing to 8 s.", "HSE06+SOC single point with band energies, 2 runs (10 atoms, 3×3×3 k-mesh, light settings): 71 s (bands at 18 k-points) and 1.9 min (bands at 12 k-points) on 16 vCPUs.", "BoltzTraP2, band interpolation and Boltzmann transport (10 atoms, 6 bands, 573 irreducible k-points): 13 s on 4 vCPUs (AMD EPYC).", "BoltzTraP2, band interpolation and search for valleys (10 atoms, 6 bands, 573 irreducible k-points): 9 s on 4 vCPUs (AMD EPYC).", "Together these used 2.0 vCPU-hours."]}}